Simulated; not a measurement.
{"formula": "ScTaO4", "space_group": "P2/c", "property": "Bader charges", "method": {"name": "r²SCAN, with Bader's analysis of the density", "program": "our DFT code", "known_error": "In our tests on over 100 crystals, our DFT code's and VASP's mean charges of an element differed by 0.01 e in the median, and by about 0.3 e at most, in perchlorates, where our DFT code's match a calculation with all the electrons."}, "notes": ["A Bader charge is not an oxidation state: in a salt it's usually smaller, and in an alloy it also counts how the atoms share the space.", "Our own script averages the atoms' charges, and gives any maximum of the density on a bond between two like atoms of a non-metal or metalloid to those atoms.", "The values leave out spin–orbit coupling.", "The remaining notes are on the crystal's structure and ground state.", "In a wide-gap oxide of Ti, V, Nb, Ta, Mo or W, the gap in r²SCAN is typically 0 to 15% below the measured edge of absorption, by our tests."], "caution": "The crystal's structure or ground state is in some doubt; see the notes after the results.", "values": {"mean_charges_e": {"Sc": 2.16, "Ta": 3.03, "O": -1.3}, "mean_basin_volumes_Å3": {"Sc": 8.4, "Ta": 9.1, "O": 13.1}}, "structure": {"cell": {"a": 4.807, "b": 5.69, "c": 5.11, "beta": 91.42}, "sites": [["Sc", "2e", 0, 0.1771, 0.25], ["Ta", "2f", 0.5, 0.6778, 0.25], ["O", "4g", 0.2358, 0.1159, 0.5944], ["O", "4g", 0.2824, 0.3932, 0.0646]], "relaxed_in": "r²SCAN", "starting_structure": "a calculated one from the Materials Project"}, "ground_state": {"method": "r²SCAN", "program": "our DFT code", "energy_above_hull_meV_per_atom": 0, "magnetic_order": "none"}, "notes_on_the_results": {"notes": ["The remaining notes are on the crystal's structure and ground state.", "Learned potentials relaxed some other structures of this formula and put them higher, and DFT didn't calculate them, so one may still be lower."]}, "run_times": {"this_property": ["Our DFT code, r²SCAN single point with Bader charges (12 atoms, 300 k-points): 42 s on 4 vCPUs (Intel Xeon)."]}}